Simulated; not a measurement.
{"formula": "Ba2Ag3ZnGa4", "space_group": "P-4m2", "property": "Bader charges", "method": {"name": "r²SCAN, with Bader's analysis of the density", "program": "our DFT code", "known_error": "In our tests on over 100 crystals, our DFT code's and VASP's mean charges of an element differed by 0.01 e in the median, and by about 0.3 e at most, in perchlorates, where our DFT code's match a calculation with all the electrons."}, "notes": ["Sites are numbered by element in the order of the structure's list, and are given only where an element's atoms differ by 0.05 e or more.", "A Bader charge is not an oxidation state: in a salt it's usually smaller, and in an alloy it also counts how the atoms share the space.", "Our own script averages the atoms' charges, and gives any maximum of the density on a bond between two like atoms of a non-metal or metalloid to those atoms.", "Electrons between the atoms, as in an electride, count as an atom's unless the density has a maximum there."], "values": {"mean_charges_e": {"Ba": 1.26, "Ag": -0.61, "Zn": -0.17, "Ga": -0.13}, "charges_of_unlike_sites_e": {"Ag1": -0.51, "Ag2": -0.66, "Ga1": -0.03, "Ga2": -0.04, "Ga3": -0.23}, "mean_basin_volumes_Å3": {"Ba": 26.6, "Ag": 24.4, "Zn": 19.7, "Ga": 21.4}}, "structure": {"cell": {"a": 4.62, "c": 10.847}, "sites": [["Ba", "2g", 0, 0.5, 0.2493], ["Ag", "1a", 0, 0, 0], ["Ag", "2g", 0, 0.5, 0.6283], ["Zn", "1b", 0.5, 0.5, 0], ["Ga", "1c", 0.5, 0.5, 0.5], ["Ga", "1d", 0, 0, 0.5], ["Ga", "2g", 0, 0.5, 0.8799]], "relaxed_in": "r²SCAN", "starting_structure": "a calculated one from the Alexandria database"}, "ground_state": {"method": "r²SCAN", "program": "our DFT code", "energy_above_hull_meV_per_atom": 63, "magnetic_order": "none"}, "run_times": {"this_property": ["Our DFT code, r²SCAN single point with Bader charges (10 atoms, 384 k-points): 34 s on 4 vCPUs (AMD EPYC)."]}}